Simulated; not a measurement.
{"formula": "BaSeO3", "space_group": "P2_1/m", "property": "surface energy and band edges", "of": {"face": "(1 1 -1)", "termination": "O, with SeO at 0.59 Å beneath it as cut"}, "method": {"name": "r²SCAN on a slab, with HSE06 for the band edges that are marked so", "program": "dft", "known_error": "In our tests on ten faces, ionisation energies were on average 0.4 eV off in HSE06 and 0.8 in r²SCAN, and up to 1.1 and 1.7 too low (MgO), and seven faces' affinities 0.3 and 0.4 eV off on average, and up to 0.9 and 1.2; the surface energy is untested."}, "notes": ["The band edges are the crystal's own, and leave out the face's states in the gap.", "The cut breaks 11.8 Ba–O (2.78 to 3.09 Å) bonds per nm², for the two new faces together.", "The slab is bare and stoichiometric. A learned potential (PET-OMat) chose its cut and starting positions, from which r²SCAN relaxed it, with its middle held. A reconstruction may have been missed.", "The remaining notes are on the crystal's structure and ground state.", "The gap in r²SCAN is typically 20 to 30% too narrow, by our tests."], "structure": {"cell": {"a": 4.71, "b": 5.658, "c": 6.866, "beta": 107.11}, "sites": [["Ba", "2e", 0.1566, 0.25, 0.292], ["Se", "2e", 0.4322, 0.25, 0.838], ["O", "2e", 0.8069, 0.25, 0.8808], ["O", "4f", 0.3236, 0.017, 0.6768]], "relaxed_in": "r²SCAN", "starting_structure": "a calculated one from the Materials Project", "slab": {"atoms": 50, "thickness_A": 17.3, "surface_cell": {"a": 7.09, "b": 7.36, "gamma": 76.0}}}, "values": {"surface_energy_J_per_m2": 0.32, "ionisation_energy_eV": 6.01, "electron_affinity_eV": 1.65, "ionisation_energy_hse06_eV": 6.62, "electron_affinity_hse06_eV": 1.33, "gap_at_face_eV": 4.25, "filled_surface_states_above_valence_top_eV": 0.11, "tensile_surface_stress_averaged_over_directions_N_per_m": 0.6, "outer_atoms_move_out_from_slab_middle_A": {"O": -0.08}}, "ground_state": {"method": "r²SCAN", "program": "dft", "energy_above_hull_meV_per_atom": 0, "magnetic_order": "none"}, "run_times": {"this_property": ["The learned potential PET-OMat, first guess at the structure, which DFT may not use (10 atoms): 12 s on 4 vCPUs (AMD EPYC).", "The learned potential PET-OMat, screening and relaxations of candidate slabs, 3 runs (at most 128 atoms): from 60 s (1 face) to 5.2 min (14 faces) on 16 vCPUs, summing to 7.7 min.", "r²SCAN relaxation in a fixed cell, 6 runs (cell with vacuum): from 12 s (20 atoms, 12 k-points, 5 steps) to 23 s (50 atoms, 9 k-points, 5 steps) on 16 vCPUs (AMD EPYC), summing to 1.8 min.", "r²SCAN single point, 8 runs: from 9 s (10 atoms, 72 k-points) to 43 s (30 atoms, 12 k-points, cell with vacuum) on 4 vCPUs (AMD EPYC), summing to 2.5 min.", "r²SCAN single point, 4 runs (cell with vacuum): from 9 s (30 atoms, 9 k-points) to 18 s (50 atoms, 9 k-points) on 16 vCPUs (AMD EPYC), summing to 53 s.", "r²SCAN single point with band energies, 3 runs (cell with vacuum): from 29 s (30 atoms, 20 k-points, bands at 28 k-points) to 66 s (50 atoms, 9 k-points, bands at 20 k-points) on 16 vCPUs, summing to 2.4 min.", "r²SCAN single point with band energies, 2 runs (10 atoms, bands at 1 k-point): 6 s (40 k-points) and 7 s (30 k-points) on 4 vCPUs (AMD EPYC).", "HSE06 single point with band energies (10 atoms, 30 k-points, bands at 1 k-point): 12 s on 16 vCPUs (AMD EPYC).", "HSE06 single point, 3 runs (cell with vacuum): from 1.8 min (20 atoms, 9 k-points) to 6.3 min (30 atoms, 4 k-points) on 16 vCPUs (AMD EPYC), summing to 13 min.", "Together these used 7.1 vCPU-hours.", "These runs were for 3 cuts of its faces together."]}}